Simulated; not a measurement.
{"formula": "CeMnSi2", "space_group": "Cmcm", "property": "surface energy and work function", "of": {"face": "(1 0 0)", "termination": "CeMnSi2, with CeMnSi2 at 2.07 Å beneath it as cut"}, "method": {"name": "r²SCAN on a slab", "program": "dft"}, "notes": ["The cut breaks 27.8 Ce–Si (3.11 to 3.18 Å), 5.6 Ce–Mn (3.37 Å), 5.6 Mn–Mn (2.92 Å) and 5.6 Mn–Si (2.49 Å) bonds per nm², for the two new faces together.", "The slab is bare and stoichiometric. A learned potential (PET-OMat) chose its cut and starting positions, from which r²SCAN relaxed it.", "The remaining notes are on the crystal's structure and ground state.", "r²SCAN leaves the 4f electron of trivalent Ce at the Fermi level, which can make an insulator a metal. A partly filled 4f shell has several states in r²SCAN, and a calculation can end in one that is up to 0.1 eV per atom above the lowest.", "r²SCAN can give a metal moments that are too large, or that the real one lacks, and can choose the wrong order."], "caution": "Some of these results are doubtful; see the notes after them.", "structure": {"cell": {"a": 4.15, "b": 17.548, "c": 4.099}, "sites": [["Ce", "4c", 0, 0.0989, 0.25], ["Mn", "4c", 0, 0.7503, 0.25], ["Si", "4c", 0, 0.329, 0.25], ["Si", "4c", 0, 0.4668, 0.25]], "relaxed_in": "r²SCAN", "starting_structure": "a measured one from the Crystallography Open Database", "slab": {"atoms": 40, "thickness_A": 10.4, "surface_cell": {"a": 4.1, "b": 17.55, "gamma": 90.0}}}, "values": {"surface_energy_J_per_m2": null, "work_function_eV": null}, "ground_state": {"method": "r²SCAN", "program": "dft", "energy_above_hull_meV_per_atom": 0, "magnetic_order": "antiferromagnetic"}, "notes_on_the_results": {"notes": ["Those differ slightly, which adds to the error of any difference between the runs, and can by itself fail a check.", "The slab, or the cell that it's set against, may not have kept the crystal's state of spins and orbitals. So its figures are unreliable, and none is given as a value."], "on_the_method": {"known_error": "None applies, since it gives no value."}}, "run_times": {"this_property": ["The learned potential PET-OMat, first guess at the structure, which DFT may not use (8 atoms): 7 s on 4 vCPUs (AMD EPYC).", "The learned potential PET-OMat, screening and relaxations of candidate slabs, 3 runs (at most 96 atoms): from 24 s (1 face) to 2.7 min (14 faces) on 16 vCPUs (AMD EPYC), summing to 3.6 min.", "r²SCAN relaxation in a fixed cell, with its SCF unconverged, 2 runs (27 k-points, spin-polarised, cell with vacuum): 14 min (32 atoms) and 15 min (40 atoms) on 16 vCPUs (AMD EPYC).", "r²SCAN relaxation in a fixed cell, 2 runs (27 k-points, spin-polarised, cell with vacuum): 53 min (32 atoms, 6 steps) and 2.4 h (40 atoms, 7 steps) on 32 vCPUs (AMD EPYC).", "r²SCAN single point, with its SCF unconverged, 2 runs (56 k-points, spin-polarised, cell with vacuum): 39 min (32 atoms) and 68 min (40 atoms) on 16 vCPUs (AMD EPYC).", "r²SCAN single point, 2 runs (56 k-points, spin-polarised, cell with vacuum): 64 min (40 atoms) and 76 min (32 atoms) on 32 vCPUs (AMD EPYC).", "r²SCAN single point, 4 runs (spin-polarised): from 46 s (16 atoms, 196 k-points, cell with vacuum) to 89 s (8 atoms, 1,568 k-points) on 16 vCPUs, summing to 4.2 min.", "r²SCAN relaxation in a fixed cell (16 atoms, 81 k-points, spin-polarised, cell with vacuum, 4 steps): 25 s on 16 vCPUs (AMD EPYC).", "Together these used 220 vCPU-hours.", "These runs were for 3 cuts of its faces together."]}}